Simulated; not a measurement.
{"formula": "Fe2Pt8Ag", "space_group": "C2/m", "property": "Bader charges", "method": {"name": "r²SCAN, with Bader's analysis of the density", "program": "our DFT code", "known_error": "In our tests on over 100 crystals, our DFT code's and VASP's mean charges of an element differed by 0.01 e in the median, and by about 0.3 e at most, in perchlorates, where our DFT code's match a calculation with all the electrons."}, "notes": ["Sites are numbered by element in the order of the structure's list, and are given only where an element's atoms differ by 0.05 e or more.", "A Bader charge is not an oxidation state: in a salt it's usually smaller, and in an alloy it also counts how the atoms share the space.", "Our own script averages the atoms' charges, and gives any maximum of the density on a bond between two like atoms of a non-metal or metalloid to those atoms.", "Electrons between the atoms, as in an electride, count as an atom's unless the density has a maximum there.", "The values leave out spin–orbit coupling.", "The remaining notes are on the crystal's structure and ground state.", "r²SCAN puts the magnetic metals Cr, Fe and Co too low in energy beside many of their compounds, so one that has been made can seem unstable, most of all where that element is among its competing phases.", "r²SCAN can give a metal moments that are too large, or that the real one lacks, and can choose the wrong order."], "structure": {"cell": {"a": 14.059, "b": 3.91, "c": 6.27, "beta": 106.35}, "sites": [["Fe", "4i", 0.2731, 0, 0.349], ["Pt", "4i", 0.1006, 0, 0.465], ["Pt", "4i", 0.1829, 0, 0.916], ["Pt", "4i", 0.3544, 0, 0.7932], ["Pt", "4i", 0.4516, 0, 0.2785], ["Ag", "2a", 0, 0, 0]], "relaxed_in": "r²SCAN", "starting_structure": "a calculated one from the Alexandria database"}, "values": {"mean_charges_e": {"Fe": 0.99, "Pt": -0.28, "Ag": 0.29}, "charges_of_unlike_sites_e": {"Pt1": -0.31, "Pt2": -0.28, "Pt3": -0.36, "Pt4": -0.2}, "mean_basin_volumes_Å3": {"Fe": 9.5, "Pt": 16.6, "Ag": 13.9}}, "ground_state": {"method": "r²SCAN", "program": "our DFT code", "energy_above_hull_meV_per_atom": 60, "magnetic_order": "ferromagnetic"}, "run_times": {"this_property": ["Our DFT code, r²SCAN single point with Bader charges (11 atoms, 588 k-points, spin-polarised): 77 s on 16 vCPUs (AMD EPYC)."]}}